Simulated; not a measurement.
{"formula": "Rb2ZnSnCl6", "space_group": "P1", "property": "effective masses", "method": {"name": "r²SCAN+rVV10 without spin–orbit coupling or phonons, as the bare bands' conductivity masses, averaged over each edge's carriers at 300 K", "program": "The DFT code and BoltzTraP2 26.3.1", "known_error": "In our tests against HSE06 with spin–orbit coupling, r²SCAN's mean masses were 8% off for the electrons of 12 semiconductors and 13% off for the holes of nine, which were mostly too light."}, "notes": ["A carrier's mass is the harmonic mean over directions.", "The distance to the next band is the least at one k-point, among the states within 0.1 eV of the edge.", "Spin–orbit coupling on its heavy atoms can change the masses markedly.", "Coordinates of k are in the reciprocal axes of the conventional cell.", "The remaining notes are on the crystal's structure and ground state.", "The gap of a halide in r²SCAN+rVV10 is typically 25 to 35% too narrow, by our tests."], "caution": "The crystal's structure or ground state is in some doubt; see the notes after the results.", "structure": {"cell": {"a": 7.017, "b": 6.944, "c": 7.832, "alpha": 101.12, "beta": 111.37, "gamma": 113.48}, "sites": [["Rb", "1a", 0, 0, 0], ["Rb", "1a", 0.0638, 0.4953, 0.5167], ["Zn", "1a", 0.45, 0.169, 0.7229], ["Sn", "1a", 0.5318, 0.7532, 0.2458], ["Cl", "1a", 0.0849, -0.0077, 0.448], ["Cl", "1a", 0.0832, 0.5409, 0.1055], ["Cl", "1a", 0.4267, -0.0131, 0.9319], ["Cl", "1a", 0.5186, 0.5172, 0.8801], ["Cl", "1a", 0.5461, 0.4762, 0.4082], ["Cl", "1a", 0.6889, 0.0977, 0.6206]], "relaxed_in": "r²SCAN+rVV10", "starting_structure": "a calculated one from the Alexandria database"}, "values": {"electron_mass_mₑ": 0.98, "electron_masses_by_direction_mₑ": {"at 19° from the normal to the ab plane": 0.47, "at 14° from [110]": 1.4, "at 13° from [1−11]": 4.0}, "electron_density_of_states_mass_mₑ": 1.4, "effective_density_of_conduction_states_at_300_K_per_cm3": 4e+19, "conduction_bottom_at": "zone-boundary point k = (0.5, −0.5, 0)", "distance_to_the_next_conduction_band_eV": 0.82, "hole_mass_mₑ": 1.6, "hole_masses_by_direction_mₑ": {"at 10° from the normal to the ab plane": 0.72, "at 16° from [1−10]": 3.0, "at 15° from [110]": 6.5}, "hole_density_of_states_mass_mₑ": 2.6, "effective_density_of_valence_states_at_300_K_per_cm3": 1e+20, "valence_top_at": "zone-boundary point k = (0, 0, 0.5)", "distance_to_the_next_valence_band_eV": 1.25}, "ground_state": {"method": "r²SCAN+rVV10", "program": "dft", "energy_above_hull_meV_per_atom": 38, "magnetic_order": "none"}, "notes_on_the_results": {"notes": ["The remaining notes are on the crystal's structure and ground state.", "The crystal's relaxation moved far from the starting structure."]}, "run_times": {"this_property": ["r²SCAN+rVV10 single point with band energies, 5 runs (10 atoms, 36 k-points): from 7 s (bands at 92 k-points) to 35 s (bands at 265 k-points) on 16 vCPUs, summing to 93 s.", "BoltzTraP2, band interpolation and Boltzmann transport (10 atoms, 2 bands, 601 irreducible k-points): 5 s on 4 vCPUs (AMD EPYC).", "Together these used 25 vCPU-minutes."]}}